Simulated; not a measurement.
{"material": "In(101) on Zr-ended SrZrO₃(101) (orthorhombic perovskite structure)", "family": "metal films on oxides and halides", "design": {"metal": "In(101)", "substrate": "SrZrO3(101):Zr"}, "interface": "In(101) on Zr-ended SrZrO₃(101) (orthorhombic perovskite structure)", "metal_structure": "body-centred tetragonal", "model": "A clean film on a clean face, at 0 K. It is strained to a common cell with at least six of its atoms to a layer, and never to a smaller one or a multiple of that, even where the two lattices match, so it usually meets the face at many different sites. The work of adhesion is the work to part them, or twice the metal's surface energy if that is less. The contact angle follows from it by the Young–Dupré equation.", "method": "r²SCAN+rVV10 with PAW at 450 eV, in the DFT code. The learned potential PET-MAD searched for the face's reconstruction and the film's placing, and DFT relaxed the lowest that it found, with the ceramic's lower half held and the film's outer layers rigid. There is no dipole correction. Each material's crystal and surface energy, and an insulator's band edges, were calculated once beforehand, and aren't among this design's timed runs.", "check_against_measurements": {"summary": "The work of adhesion was compared with published wetting, mostly read at second hand (Harding 1970, Ogino 1973, Li 1992, Gladkikh 2015, and others). Nearly all is of liquid drops, whose works were divided by 0.78, the median ratio of the liquids' measured tensions to the calculated surface energies. On 46 pairs, changes were 0.73 J/m² off, against 0.84 for predicting none, but changes of substrate alone were no better than predicting none, and Fe, Co and Ni on silica came out about 1 J/m² too low. So the least change is supported only for a change of metal. A single contact angle, fitted to all pairs, does better, at 0.60. Pairs that reacted in the laboratory were left out, though some are allowed here, such as Ti on MgO. The angle was not scored, and the height and the barrier are unchecked. Three pairs that were found later, on Y₂O₃ and BaTiO₃, were missed by 0.4 to 0.6 J/m², and leave those figures nearly as they are. Only 16 of the listed crystals were compared, so the rest are unchecked, as are films of Sb, Bi and compounds.", "properties": {"work of adhesion": {"bar": "missed, with an error in a change of 0.73 J/m² where at most 0.45 was allowed, and 73% of signs right where 80% were needed", "least_change_taken_as_resolved": "0.8 J/m²"}}, "failed": {"a work of adhesion's change between two substrates": "an error in a change of 0.68 J/m², against a bar of 0.45 and 0.60 for predicting no change"}}, "known_limit": "The work to part is the strained film's, while the metal's surface energy is the unstrained one. The contact angle, the cap on the work of adhesion and any interface energy therefore mix the two, and may be biased where the strain changes the film's area by over 5%, as it does in this cell. The size of that bias wasn't calculated.", "warnings": ["This face's ending names its highest atoms, or an ionic crystal's highest cation, which needn't make up its whole outer plane."], "work_of_adhesion_J_per_m2": 0.7, "work_to_part_J_per_m2": 0.7, "work_to_part_before_sides_relax_J_per_m2": 0.91, "work_to_part_by_PET_MAD_J_per_m2": 0.43, "given_back_as_sides_relax_J_per_m2": {"film": 0.06, "ceramic": 0.14}, "contact_angle_degrees": 69, "metal_surface_energy_J_per_m2": 0.52, "ceramic_surface_energy_mean_of_both_faces_J_per_m2": 1.44, "first_layer_above_highest_ceramic_atom_angstrom": 2.43, "first_layer_to_nearest_ceramic_atom": {"In–Sr": {"least_angstrom": 4.47, "mean_angstrom": 5.15, "film_atoms": 15, "film_atoms_near_the_least": 3, "near_means_within_angstrom": 0.35}, "In–O": {"least_angstrom": 2.33, "mean_angstrom": 3.1, "film_atoms": 15, "film_atoms_near_the_least": 6, "near_means_within_angstrom": 0.35}, "In–Zr": {"least_angstrom": 3.31, "mean_angstrom": 3.49, "film_atoms": 15, "film_atoms_near_the_least": 13, "near_means_within_angstrom": 0.35}}, "in_the_top_angstrom_of_a_cell_of_the_bare_face": "8 O and 4 Zr", "area_angstrom2": 134.3, "film_principal_strains": [-0.0067, -0.051], "angle_as_laid_between_film_shortest_in_plane_bond_and_face_shortest_repeat_degrees": 30.9, "k_mesh": [2, 2, 1], "electron_barrier_with_HSE06_edges_eV": 1.54, "ceramic_HSE06_gap_on_its_mesh_eV": 5.34, "barrier_range_over_the_middle_atoms_eV": 0.58, "barrier_definition": "The bulk's HSE06 conduction edge, lined up on the electrostatic potential at the slab's middle atoms, less the slab's r²SCAN+rVV10 Fermi level. The range is the span of those atoms' line-ups. That span is between single sites of a thin, relaxed slab, and isn't the mean's error. In 173 test designs the innermost atoms alone moved the mean by at most about 0.25 eV.", "bulk_HSE06_and_r2SCAN_edges_seconds_on_16_CPUs": 61, "crystals": ["SrZrO₃ is indexed in Pnma, with a = 5.824 Å, b = 8.187 Å, c = 5.776 Å, as DFT relaxed it. It started from the Crystallography Open Database's entry 1528398, which PET-MAD relaxed first."], "structure_relaxed_by_PET_MAD": {"cell_angstrom": [[-8.203, 8.187, 0.0], [-8.203, -8.187, 0.0], [0.0, 0.0, 28.51]], "elements": ["Sr", "Sr", "Sr", "Sr", "O", "O", "O", "O", "O", "O", "O", "O", "Sr", "Sr", "Sr", "Sr", "O", "O", "O", "O", "O", "O", "O", "O", "Zr", "Zr", "Zr", "Zr", "Zr", "Zr", "Zr", "Zr", "O", "O", "O", "O", "O", "O", "O", "O", "Sr", "Sr", "Sr", "Sr", "O", "O", "O", "O", "O", "O", "O", "O", "Sr", "Sr", "Sr", "Sr", "O", "O", "O", "O", "O", "O", "O", "O", "Zr", "Zr", "Zr", "Zr", "Zr", "Zr", "Zr", "Zr", "O", "O", "O", "O", "O", "O", "O", "O", "In", "In", "In", "In", "In", "In", "In", "In", "In", "In", "In", "In", "In", "In", "In", "In", "In", "In", "In", "In", "In", "In", "In", "In", "In", "In", "In", "In", "In", "In", "In", "In", "In", "In", "In", "In", "In", "In", "In", "In", "In", "In", "In", "In", "In", "In", "In", "In", "In", "In", "In", "In", "In", "In", "In", "In", "In", "In", "In", "In"], "positions_angstrom": [[-10.205, -2.046, 5.512], [-10.205, 6.142, 5.512], [-6.499, 6.141, 5.531], [-6.499, -2.046, 5.531], [-3.818, 3.743, 5.502], [-12.02, 3.743, 5.502], [-3.817, 0.35, 5.502], [-12.02, 0.35, 5.502], [-8.404, -3.688, 5.5], [-8.404, 4.5, 5.5], [-8.404, -0.404, 5.501], [-8.404, 7.784, 5.501], [-5.771, 2.047, 5.718], [-13.973, 2.047, 5.718], [-10.179, -6.14, 5.717], [-10.179, 2.047, 5.717], [-7.9, 2.047, 7.051], [-7.9, -6.14, 7.051], [-6.089, 4.44, 7.231], [-6.089, -3.747, 7.231], [-14.292, -0.345, 7.231], [-6.089, -0.345, 7.231], [-11.822, -2.046, 7.321], [-3.619, -2.046, 7.321], [-8.147, 0.014, 7.489], [-16.35, 0.014, 7.489], [-8.147, 4.08, 7.488], [-8.147, -4.107, 7.488], [-4.026, -0.005, 7.489], [-12.229, -0.005, 7.489], [-12.229, -4.088, 7.489], [-12.229, 4.1, 7.489], [-4.418, 2.047, 7.766], [-12.62, 2.047, 7.766], [-10.184, -4.418, 7.832], [-10.184, 3.769, 7.832], [-1.981, 0.325, 7.832], [-10.184, 0.325, 7.832], [-8.363, -2.047, 7.92], [-8.363, 6.141, 7.92], [-6.219, 6.127, 9.48], [-6.16, -2.034, 9.499], [-10.252, -2.036, 9.578], [-2.065, -2.055, 9.607], [-7.76, 3.823, 9.579], [-7.778, -4.418, 9.615], [-7.738, 0.246, 9.59], [-16.009, 0.356, 9.599], [-12.522, -3.735, 9.639], [-4.376, -3.882, 9.613], [-12.519, -0.35, 9.636], [-4.386, -0.207, 9.608], [-10.09, -6.146, 9.77], [-10.104, 2.056, 9.766], [-5.983, 2.046, 9.833], [-14.156, 2.047, 9.822], [-3.899, 2.086, 11.284], [-12.098, 2.019, 11.287], [-10.141, -3.972, 11.208], [-10.184, 4.196, 11.231], [-10.142, -0.101, 11.2], [-1.986, -0.106, 11.204], [-8.084, 6.142, 11.141], [-7.934, -2.05, 11.276], [-4.017, -0.033, 11.576], [-12.192, -0.026, 11.583], [-8.116, 0.013, 11.559], [-16.34, -0.046, 11.544], [-8.134, 4.094, 11.554], [-8.113, -4.07, 11.565], [-12.18, -4.058, 11.584], [-12.218, 4.133, 11.581], [-8.41, -6.157, 11.879], [-8.308, 2.062, 11.634], [-6.061, 4.039, 11.92], [-6.068, -4.39, 11.969], [-6.06, 0.311, 11.989], [-14.275, 0.091, 11.87], [-12.103, -2.037, 12.121], [-4.17, -2.043, 11.683], [-14.2, 3.329, 14.266], [-17.134, 4.84, 14.804], [-20.101, 6.222, 14.451], [-11.42, 4.794, 14.81], [-14.278, 6.316, 14.999], [-17.306, 7.886, 14.722], [-19.939, 9.633, 14.712], [-8.53, 6.156, 14.577], [-11.103, 8.026, 14.695], [-14.231, 9.187, 14.208], [-17.112, 11.012, 14.635], [-14.409, -0.042, 14.332], [-16.907, 1.834, 14.217], [-19.782, 2.981, 14.754], [-14.344, 12.349, 14.29], [-16.331, 3.292, 17.496], [-19.078, 4.949, 17.474], [-21.735, 6.653, 17.47], [-13.61, 4.927, 17.622], [-16.371, 6.634, 17.526], [-19.042, 8.279, 17.488], [-13.558, 1.715, 17.421], [-10.899, 6.683, 17.514], [-13.649, 8.339, 17.55], [-16.326, 9.958, 17.476], [-10.807, 3.403, 17.532], [-16.288, 0.117, 17.431], [-10.878, 9.873, 17.482], [-13.635, 11.577, 17.467], [-16.296, 13.294, 17.496], [-15.552, 2.142, 20.311], [-18.286, 3.78, 20.311], [-21.021, 5.417, 20.311], [-12.818, 3.78, 20.311], [-15.552, 5.417, 20.311], [-18.286, 7.054, 20.311], [-21.021, 8.692, 20.311], [-10.084, 5.417, 20.311], [-12.818, 7.054, 20.311], [-15.552, 8.692, 20.311], [-18.286, 10.33, 20.311], [-15.552, -1.133, 20.311], [-10.084, 8.692, 20.311], [-12.818, 10.33, 20.311], [-15.552, 11.967, 20.311], [-14.729, 3.939, 23.01], [-17.464, 5.576, 23.01], [-20.198, 7.214, 23.01], [-11.995, 5.576, 23.01], [-14.729, 7.214, 23.01], [-17.464, 8.851, 23.01], [-11.995, 2.301, 23.01], [-9.261, 7.214, 23.01], [-11.995, 8.851, 23.01], [-14.729, 10.489, 23.01], [-17.464, 12.126, 23.01], [-14.729, 0.664, 23.01], [-17.464, 2.301, 23.01], [-20.198, 3.939, 23.01], [-14.729, 13.764, 23.01]]}, "structure_relaxed_by_DFT": {"cell_angstrom": [[-8.203, 8.187, 0.0], [-8.203, -8.187, 0.0], [0.0, 0.0, 28.51]], "elements": ["Sr", "Sr", "Sr", "Sr", "O", "O", "O", "O", "O", "O", "O", "O", "Sr", "Sr", "Sr", "Sr", "O", "O", "O", "O", "O", "O", "O", "O", "Zr", "Zr", "Zr", "Zr", "Zr", "Zr", "Zr", "Zr", "O", "O", "O", "O", "O", "O", "O", "O", "Sr", "Sr", "Sr", "Sr", "O", "O", "O", "O", "O", "O", "O", "O", "Sr", "Sr", "Sr", "Sr", "O", "O", "O", "O", "O", "O", "O", "O", "Zr", "Zr", "Zr", "Zr", "Zr", "Zr", "Zr", "Zr", "O", "O", "O", "O", "O", "O", "O", "O", "In", "In", "In", "In", "In", "In", "In", "In", "In", "In", "In", "In", "In", "In", "In", "In", "In", "In", "In", "In", "In", "In", "In", "In", "In", "In", "In", "In", "In", "In", "In", "In", "In", "In", "In", "In", "In", "In", "In", "In", "In", "In", "In", "In", "In", "In", "In", "In", "In", "In", "In", "In", "In", "In", "In", "In", "In", "In", "In", "In"], "positions_angstrom": [[-10.205, -2.046, 5.512], [-10.205, 6.142, 5.512], [-6.499, 6.141, 5.531], [-6.499, -2.046, 5.531], [-3.818, 3.743, 5.502], [-12.02, 3.743, 5.502], [-3.817, 0.35, 5.502], [-12.02, 0.35, 5.502], [-8.404, -3.688, 5.5], [-8.404, 4.5, 5.5], [-8.404, -0.404, 5.501], [-8.404, 7.784, 5.501], [-5.771, 2.047, 5.718], [-13.973, 2.047, 5.718], [-10.179, -6.14, 5.717], [-10.179, 2.047, 5.717], [-7.9, 2.047, 7.051], [-7.9, -6.14, 7.051], [-6.089, 4.44, 7.231], [-6.089, -3.747, 7.231], [-14.292, -0.345, 7.231], [-6.089, -0.345, 7.231], [-11.822, -2.046, 7.321], [-3.619, -2.046, 7.321], [-8.147, 0.014, 7.489], [-16.35, 0.014, 7.489], [-8.147, 4.08, 7.488], [-8.147, -4.107, 7.488], [-4.026, -0.005, 7.489], [-12.229, -0.005, 7.489], [-12.229, -4.088, 7.489], [-12.229, 4.1, 7.489], [-4.418, 2.047, 7.766], [-12.62, 2.047, 7.766], [-10.184, -4.418, 7.832], [-10.184, 3.769, 7.832], [-1.981, 0.325, 7.832], [-10.184, 0.325, 7.832], [-8.363, -2.047, 7.92], [-8.363, 6.141, 7.92], [-6.221, 6.127, 9.471], [-6.16, -2.036, 9.48], [-10.254, -2.038, 9.576], [-2.072, -2.052, 9.605], [-7.755, 3.811, 9.575], [-7.772, -4.427, 9.605], [-7.733, 0.266, 9.583], [-15.998, 0.358, 9.59], [-12.528, -3.729, 9.632], [-4.384, -3.885, 9.601], [-12.526, -0.357, 9.629], [-4.394, -0.202, 9.6], [-10.087, -6.142, 9.77], [-10.094, 2.055, 9.765], [-5.975, 2.046, 9.826], [-14.153, 2.049, 9.819], [-3.902, 2.091, 11.283], [-12.101, 2.017, 11.282], [-10.14, -3.982, 11.188], [-10.185, 4.191, 11.214], [-10.139, -0.093, 11.186], [-1.987, -0.095, 11.199], [-8.097, 6.144, 11.124], [-7.945, -2.048, 11.244], [-4.017, -0.029, 11.568], [-12.185, -0.027, 11.572], [-8.111, 0.009, 11.548], [-16.336, -0.043, 11.525], [-8.132, 4.099, 11.54], [-8.113, -4.069, 11.552], [-12.179, -4.054, 11.575], [-12.216, 4.131, 11.57], [-8.395, -6.16, 11.873], [-8.307, 2.066, 11.654], [-6.059, 4.073, 11.926], [-6.066, -4.385, 11.968], [-6.06, 0.316, 11.99], [-14.271, 0.068, 11.882], [-12.076, -2.035, 12.127], [-4.158, -2.042, 11.658], [-14.203, 3.32, 14.261], [-17.126, 4.823, 14.786], [-20.046, 6.247, 14.451], [-11.355, 4.746, 14.767], [-14.208, 6.343, 14.933], [-17.25, 7.872, 14.734], [-19.88, 9.637, 14.704], [-8.57, 6.239, 14.622], [-11.199, 7.991, 14.741], [-14.243, 9.269, 14.192], [-17.038, 10.986, 14.613], [-14.371, -0.04, 14.333], [-16.926, 1.788, 14.22], [-19.786, 2.957, 14.74], [-14.332, 12.496, 14.318], [-16.303, 3.287, 17.447], [-19.055, 5.001, 17.483], [-21.722, 6.701, 17.494], [-13.593, 4.947, 17.595], [-16.319, 6.64, 17.494], [-19.013, 8.306, 17.497], [-13.551, 1.733, 17.397], [-10.879, 6.691, 17.532], [-13.621, 8.368, 17.524], [-16.291, 9.968, 17.459], [-10.79, 3.414, 17.511], [-16.28, 0.103, 17.39], [-10.842, 9.913, 17.481], [-13.597, 11.605, 17.462], [-16.258, 13.262, 17.45], [-15.58, 2.13, 20.294], [-18.314, 3.768, 20.294], [-21.048, 5.405, 20.294], [-12.846, 3.768, 20.294], [-15.58, 5.405, 20.294], [-18.314, 7.043, 20.294], [-21.048, 8.68, 20.294], [-10.111, 5.405, 20.294], [-12.846, 7.043, 20.294], [-15.58, 8.68, 20.294], [-18.314, 10.318, 20.294], [-15.58, -1.145, 20.294], [-10.111, 8.68, 20.294], [-12.846, 10.318, 20.294], [-15.58, 11.955, 20.294], [-14.757, 3.927, 22.993], [-17.491, 5.564, 22.993], [-20.226, 7.202, 22.993], [-12.023, 5.564, 22.993], [-14.757, 7.202, 22.993], [-17.491, 8.839, 22.993], [-12.023, 2.289, 22.993], [-9.288, 7.202, 22.993], [-12.023, 8.839, 22.993], [-14.757, 10.477, 22.993], [-17.491, 12.114, 22.993], [-14.757, 0.652, 22.993], [-17.491, 2.289, 22.993], [-20.226, 3.927, 22.993], [-14.757, 13.752, 22.993]]}, "run_times": ["search of a film's placings with PET-MAD (140 atoms): 158 s on 16 vCPUs (AMD EPYC).", "r²SCAN+rVV10 relaxation of a slab, 5 runs (60 to 140 atoms): 32 to 285 s each on 16 vCPUs (Intel Xeon).", "r²SCAN+rVV10 levels of a slab (140 atoms): 62 s on 16 vCPUs (AMD EPYC)."]}